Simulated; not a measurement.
{"formula": "La10Ge3Te3", "space_group": "P-62m", "property": "plasma frequency and Fermi velocity", "method": {"name": "r²SCAN", "program": "The DFT code and BoltzTraP2 26.3.1", "known_error": "In our tests on 28 metals, its plasma frequencies missed the measured ones by 13% in the median and were mostly too high, most of all in the magnets Fe and FeSn, at 1.7 and 2.6 times the measured."}, "notes": ["BoltzTraP2 interpolated the bands from 660 irreducible k-points. The sums over the Fermi surface are at 300 K, without spin–orbit coupling. The plasma frequency is Drude's, unscreened. All electrons are taken to have one mean free path λ, which isn't calculated. Correlations that make electrons heavier are left out.", "These are the figures of the magnetic order that is given, and can change much with that order."], "caution": "The crystal's structure or ground state is in some doubt; see the notes after the results.", "structure": {"cell": {"a": 9.386, "c": 6.586}, "sites": [["La", "3f", 0.254, 0, 0], ["La", "3g", 0.7456, 0, 0.5], ["La", "4h", "1/3", "2/3", 0.2419], ["Ge", "3f", 0.6215, 0, 0], ["Te", "3g", 0.3859, 0, 0.5]], "relaxed_in": "r²SCAN", "starting_structure": "a calculated one from the Alexandria database"}, "values": {"plasma_frequency_eV": 2.15, "rms_fermi_velocity_1e5_m_per_s": 3.02, "resistivity_times_mean_free_path_1e-16_ohm_m2": 38.2, "lowest_plasma_frequency_eV": 1.65, "highest_plasma_frequency_eV": 2.89, "resistivity_times_mean_free_path_along_best_axis_1e-16_ohm_m2": 24.7, "resistivity_times_mean_free_path_along_worst_axis_1e-16_ohm_m2": 52.5, "spin_polarisation_of_current_percent": 54}, "ground_state": {"method": "r²SCAN", "program": "dft", "energy_above_hull_meV_per_atom": 79, "magnetic_order": "ferromagnetic"}, "notes_on_the_results": {"notes": ["The plasma frequency is 1.65 eV in the ab plane and 2.89 along c, with a root mean square of 2.15.", "The resistivity times λ is 52.5 × 10⁻¹⁶ Ω m² in the ab plane and 24.7 along c, with a harmonic mean of 38.2.", "The mean plasma frequency is 1.88 eV for the majority spin and 1.03 eV for the minority spin, which add in squares. In these sums the two spins have 0.31 and 0.30 states per eV and atom, with root-mean-square velocities of 3.71 and 2.08 × 10⁵ m/s. With one relaxation time, the current's spin polarisation is 54%, in favour of the majority spin.", "The remaining notes are on the crystal's structure and ground state.", "DFT often gives a metal weak moments that the real one lacks, so this one's may not be real."]}, "run_times": {"this_property": ["r²SCAN single point with band energies, 9 runs (16 atoms, 288 k-points, spin-polarised): from 76 s (bands at 48 k-points) to 5.8 min (bands at 660 k-points) on 16 vCPUs (AMD EPYC), summing to 34 min.", "BoltzTraP2, band interpolation and Boltzmann transport, 5 runs (16 atoms): from 4 s (19 bands, 20 irreducible k-points) to 13 s (20 bands, 660 irreducible k-points) on 4 vCPUs (AMD EPYC), summing to 32 s.", "Together these used 9.1 vCPU-hours."]}}